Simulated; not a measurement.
{"series": "cyclo[CCCHCHCH]* → CCHCHCHC* on Mo(110)", "what_changes": "the layer that covers the face", "about": "These values are gathered from the members' own records, and the series may have further members that aren't given here. A pair of members is compared in the methods that have both. The methods disagree on it if two put it in opposite orders, each by more than any stated margin, and it's otherwise too close to tell if one is within that margin. Signs are counted likewise. A percentage is null where the mean size is within the margin. Agreement between methods doesn't show that they're right.", "quantities": [{"quantity": "the top above the reactants, in eV", "methods_and_checks": ["Plane-wave PAW DFT. rev-vdW-DF2 made the structures and vibrations, from starts that learned potentials proposed, and r²SCAN+rVV10, optB88-vdW and RPBE are single points on those structures. optB88-vdW is close kin to rev-vdW-DF2, so their agreement shows little. RPBE has no dispersion, so it binds large fragments too weakly, to the slab and to each other. A star marks what is adsorbed. Energies are electronic, with no zero-point energy unless they say so. PET-MAD ran with D3 dispersion. A covered cell keeps its whole layer, and no barrier to getting through that is counted. Against 15 barriers of small molecules on Ru, Rh, Ir and NiAl, derived from measurements (three are those of functionals that match molecular beams, one of them RPBE), the mean absolute error was 0.41 eV (46% of the mean size) in rev-vdW-DF2, 0.50 (55%) in r²SCAN+rVV10, 0.35 (39%) in optB88-vdW and 0.16 (18%) in RPBE. On average rev-vdW-DF2 put the 7 from the gas 0.56 eV (77%) too low, the 5 splittings on the surface 0.29 eV (31%) too low and the 3 recombinations 0.28 eV (22%) too high. In rev-vdW-DF2, 29 differences between them of over 0.2 eV (0.87 on average) were 58% off, and 86% had the right sign. So rev-vdW-DF2 missed our pass mark (0.2 eV and 25%, with differences under 50% off and 85% right in sign). RPBE met it. Trends between faces are barely tested. No measured case had a halogen, a precursor or a large ligand, or was on Mo or a silicide. That check is of clean faces. Among spectators only two values were checked, water's binding among O on Ru and CO's barrier to burning among O on Rh (with 0.44 of a layer, against the measured 0.5), and the mean absolute error was 0.18 eV (20% of the mean size) in rev-vdW-DF2, 0.33 (37%) in r²SCAN+rVV10, 0.18 (21%) in optB88-vdW and 0.27 (30%) in RPBE. These are too few for a pass."], "members": [{"member": "none", "rev-vdW-DF2": 0.83, "r²SCAN+rVV10": 0.81, "optB88-vdW": 0.84, "RPBE": 0.86}, {"member": "O*, 12 in the cell, or 10.7 a nm²", "note": "Its own record lists doubts. ", "rev-vdW-DF2": 0.72, "r²SCAN+rVV10": 0.77, "optB88-vdW": 0.72, "RPBE": 0.83}], "agreement": {"margin": 0.05, "all methods but RPBE": {"on_each_member's_sign": {"agree": 2, "disagree": 0}, "on_each_pair's_order": {"agree": 0, "disagree": 0, "too_close_to_tell": 1}}, "all methods": {"on_each_member's_sign": {"agree": 2, "disagree": 0}, "on_each_pair's_order": {"agree": 0, "disagree": 0, "too_close_to_tell": 1}}, "r²SCAN+rVV10 against rev-vdW-DF2": {"on_each_member's_sign": {"agree": 2, "disagree": 0}, "on_each_pair's_order": {"agree": 0, "disagree": 0, "too_close_to_tell": 1}, "mean_difference": 0.015, "mean_absolute_difference_as_percent_of_the_mean_size": 4.5, "mean_absolute_difference_in_changes_between_members_as_percent_of_their_mean_size": 63.6}, "optB88-vdW against rev-vdW-DF2": {"on_each_member's_sign": {"agree": 2, "disagree": 0}, "on_each_pair's_order": {"agree": 1, "disagree": 0}, "mean_difference": 0.005, "mean_absolute_difference_as_percent_of_the_mean_size": 0.6, "mean_absolute_difference_in_changes_between_members_as_percent_of_their_mean_size": 9.1}, "RPBE against rev-vdW-DF2": {"on_each_member's_sign": {"agree": 2, "disagree": 0}, "on_each_pair's_order": {"agree": 0, "disagree": 0, "too_close_to_tell": 1}, "mean_difference": 0.07, "mean_absolute_difference_as_percent_of_the_mean_size": 9.0, "mean_absolute_difference_in_changes_between_members_as_percent_of_their_mean_size": 72.7}}}]}